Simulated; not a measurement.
{"formula": "C14H10BrNS", "space_group": "P-1", "property": "band gap under pressure", "method": {"name": "r²SCAN+rVV10, from cells of slightly less and more volume with the shape and atoms relaxed, at 0 K", "program": "dft", "known_error": "In our tests of r²SCAN on nine mostly stiff crystals without moments, the gap's dE/d ln V was on average 1.0 eV from the measured one and its dE/dP 7 meV per GPa, though a soft crystal's error per GPa can be many times that."}, "notes": ["Its molecules, chains or layers are only weakly bound to one another, so the modulus, and any slope per GPa, is rough.", "The remaining notes are on the crystal's structure and ground state.", "In a crystal of molecules, the gap in r²SCAN+rVV10 was typically 35 to 45% narrower than by G₀W₀ in our tests."], "caution": "Some of these results are doubtful; see the notes after them.", "values": {"gap_slope_with_pressure_meV_per_GPa": -78.8, "gap_slope_with_log_volume_eV": 0.96, "least_direct_gap_slope_with_log_volume_eV": 1.0, "hydrostatic_bulk_modulus_GPa": 12.1}, "structure": {"cell": {"a": 6.589, "b": 9.152, "c": 9.743, "alpha": 82.27, "beta": 84.64, "gamma": 89.63}, "sites": [["C", "2i", 0.009, 0.1232, 0.2388], ["C", "2i", 0.0092, 0.2136, 0.4578], ["C", "2i", 0.1127, 0.1886, 0.3324], ["C", "2i", 0.1949, 0.8242, 0.5097], ["C", "2i", 0.196, 0.9156, 0.7319], ["C", "2i", 0.2757, 0.4082, 0.9311], ["C", "2i", 0.2857, 0.5141, 0.8147], ["C", "2i", 0.2964, 0.8876, 0.606], ["C", "2i", 0.3094, 0.9806, 0.8375], ["C", "2i", 0.3724, 0.8616, 0.9458], ["C", "2i", 0.3707, 0.5593, 0.2599], ["C", "2i", 0.3814, 0.6662, 0.1435], ["C", "2i", 0.4427, 0.3158, 0.9524], ["C", "2i", 0.4604, 0.5295, 0.7201], ["H", "2i", 0.0927, 0.1044, 0.1416], ["H", "2i", 0.142, 0.3952, 1.0056], ["H", "2i", 0.1573, 0.5863, 0.7957], ["H", "2i", 0.2136, 0.061, 0.886], ["H", "2i", 0.2709, 0.2202, 0.3053], ["H", "2i", 0.2744, 0.8036, 0.4117], ["H", "2i", 0.2355, 0.5453, 0.3329], ["H", "2i", 0.4473, 0.0377, 0.7871], ["H", "2i", 0.4572, 0.9144, 0.583], ["H", "2i", 0.4641, 0.612, 0.6292], ["N", "2i", 0.4534, 0.2045, 0.0618], ["S", "2i", 0.2018, 0.7948, 0.0891], ["Br", "2i", 0.151, 0.3047, 0.5856]], "relaxed_in": "r²SCAN+rVV10", "starting_structure": "a measured one from the Crystallography Open Database"}, "ground_state": {"method": "r²SCAN+rVV10", "program": "dft", "energy_above_hull_meV_per_atom": 225, "band_gap_eV": 3.49, "magnetic_order": "none"}, "notes_on_the_results": {"notes": ["With 2% less and more volume (steps of 0.02 in ln V), and the shape and atoms relaxed, the pressure changes by +0.26 and −0.22 GPa, which is a bulk modulus of 12.1 GPa. Each 1% of volume changes a by 0.37%, b by 0.37% and c by 0.26%, and the angles too.", "The r²SCAN+rVV10 gap changes by −19 meV when squeezed and by +19 meV when stretched, so dE/d ln V is 0.96 eV and dE/dP is −78.8 meV per GPa.", "The least direct gap changes by −20 meV when squeezed and by +20 meV when stretched, so its dE/d ln V is 1.00 eV and its dE/dP is −82.1 meV per GPa.", "A slope of under 1 eV in the volume is within the method's error, so even its sign is unsure."]}, "run_times": {"this_property": ["r²SCAN+rVV10 relaxation in a fixed cell, 11 runs (54 atoms, 72 k-points): from 39 s (1 step) to 2.8 min (11 steps) on 16 vCPUs (Intel Xeon), summing to 18 min.", "r²SCAN+rVV10 single point with band energies, 3 runs (54 atoms, 18 k-points, bands at 56 k-points): 26 to 36 s each on 16 vCPUs (Intel Xeon), summing to 92 s.", "Together these used 5.1 vCPU-hours."]}}